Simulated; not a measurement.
{"formula": "SrNb8O14", "space_group": "Pbam", "property": "band gap", "method": {"name": "HSE06, without phonons or spin–orbit coupling, but for the values that name the coupling", "program": "dft"}, "structure": {"cell": {"a": 9.253, "b": 10.282, "c": 5.949}, "sites": [["Sr", "2a", 0, 0, 0], ["Nb", "4g", 0.1196, 0.335, 0], ["Nb", "4h", 0.1169, 0.8371, 0.5], ["Nb", "8i", 0.1253, 0.5767, 0.2313], ["O", "2b", 0, 0, 0.5], ["O", "2d", 0, 0.5, 0.5], ["O", "4g", 0.2365, 0.1513, 0], ["O", "4h", 0.2331, 0.6802, 0.5], ["O", "8i", 0.0056, 0.7536, 0.2467], ["O", "8i", 0.2393, 0.9135, 0.2467]], "relaxed_in": "r²SCAN", "starting_structure": "a measured one from the Crystallography Open Database"}, "values": {"band_gap_eV": 0.92, "gap_type": "direct", "valence_top_at": "Γ", "conduction_bottom_at": "Γ", "least_direct_gap_eV": 0.92, "band_gap_with_spin_orbit_eV": 0.92}, "ground_state": {"method": "r²SCAN", "program": "dft", "energy_above_hull_meV_per_atom": 0, "band_gap_eV": 0.41, "magnetic_order": "none"}, "notes_on_the_results": {"notes": ["Spin–orbit coupling doesn't change the gap in r²SCAN on this structure, and so is taken not to change HSE06's."], "on_the_method": {"known_error": "In our tests on 27 semiconductors to which it gave under 1 eV, HSE06 missed the measured gap by 0.2 eV on average."}}, "run_times": {"this_property": ["HSE06 single point with band energies (46 atoms, 45 k-points, bands at 2 k-points): 7.3 min on 32 vCPUs (Intel Xeon).", "HSE06 single point (46 atoms, 45 k-points): 5.0 min on 32 vCPUs (Intel Xeon).", "r²SCAN+SOC single point with band energies (46 atoms, 45 k-points, with a search for the band edges): 43 min on 16 vCPUs (AMD EPYC).", "Together these used 18 vCPU-hours.", "Of these, the runs added for a study of the band edges with spin–orbit coupling used 12 vCPU-hours."]}}